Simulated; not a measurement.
{"formula": "Na3Cr3SiSe8", "space_group": "R-3m", "property": "altermagnetism and spin splitting", "method": {"name": "r²SCAN", "program": "dft", "known_error": "Its classing of a given order agreed with a second analysis for all 137 antiferromagnets in our tests, so it is as sure as the calculated order and structure."}, "notes": ["These values belong to the calculated collinear order, which may well not be the real one, and another order would have others.", "The remaining notes are on the crystal's structure and ground state.", "r²SCAN can choose the wrong magnetic order, or give one to a crystal that really has none."], "caution": "The crystal's structure or ground state is in some doubt; see the notes after the results.", "structure": {"cell": {"a": 7.36, "c": 20.841}, "sites": [["Na", "9d", 0.5, 0, 0.5], ["Cr", "9e", 0.5, 0, 0], ["Si", "3a", 0, 0, 0], ["Se", "6c", 0, 0, 0.2659], ["Se", "18h", 0.1628, 0.8372, 0.0659]], "relaxed_in": "r²SCAN", "starting_structure": "a calculated one from the Alexandria database"}, "values": {"is_altermagnet": false, "largest_spin_moment_within_a_sphere_μB": 2.9}, "ground_state": {"method": "r²SCAN", "program": "dft", "energy_above_hull_meV_per_atom": 19, "magnetic_order": "antiferromagnetic"}, "notes_on_the_results": {"notes": ["In the calculated order, spins are opposed in 1/3 of the Cr–Cr pairs at 3.68 Å. The real crystal's pattern can be another.", "It isn't an altermagnet, since a translation takes one spin's atoms to the other's, which makes the two spins' bands the same at every k-point. None of the orders that were searched is one.", "The remaining notes are on the crystal's structure and ground state.", "In its magnetic order, a distortion strains the crystal by up to 0.2% and shifts atoms by up to 0.02 Å, which is averaged out in the structure that is given.", "Without a U, the gap in r²SCAN of a compound with moments on an open d shell can be several times too narrow."]}}